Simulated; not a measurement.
{"formula": "C20H30Se", "space_group": "C2", "property": "orbital make-up of the electronic states", "method": {"name": "r²SCAN+rVV10, with Löwdin's projections of the states", "program": "our DFT code", "known_error": "In our tests on 61 crystals, our DFT code and VASP agreed within 0.05 eV on a centre and 1 point on a share nine times in ten, but another choice of orbitals often changes a share by 10 to 60% of itself, and typically moves a centre by 0.1 eV, or by 0.3 for an early metal's d and 0.7 for a metal's p."}, "notes": ["Our DFT code projects the states on free atoms' orbitals, made orthogonal by Löwdin's method, and our own script averages over energy, so counts and shares are approximate.", "A shell's centre is the mean energy of the middle 80% of its filled states, over all its element's atoms, and its marks are the means around their 10% and 90% points. Its count includes its share of the bonds, so a formally empty shell has one too.", "Energies are from the valence-band top, and states are counted down to −12 eV, or −17 for C 2p and Se 4p. A shell may have gaps between its marks, so its centre is a mean and needn't be a level. Weight in a distant band can pull a mark far out, and the centre too.", "The shares of the highest filled and the lowest empty state are means over any states that are degenerate with them. Those within 0.3 eV can differ, since a flatter band nearby can outweigh that state.", "The rest of the states lies in shells that aren't named, such as most elements' outer s, or in no orbital, as between the atoms.", "These states are calculated without spin–orbit coupling, which would split Se 4p.", "The remaining notes are on the crystal's structure and ground state.", "In a crystal of molecules, the gap in r²SCAN+rVV10 was typically 35 to 45% narrower than by G₀W₀ in our tests."], "structure": {"cell": {"a": 11.121, "b": 6.768, "c": 12.137, "beta": 109.61}, "sites": [["C", "4c", 0.1014, 0, 0.3232], ["C", "4c", 0.1034, 0.4562, 0.7297], ["C", "4c", 0.1295, 0.0392, -0.0014], ["C", "4c", 0.1751, 0.756, 0.137], ["C", "4c", 0.1764, 0.3369, 0.663], ["C", "4c", 0.1876, 0.9476, 0.1149], ["C", "4c", 0.1973, 0.6748, 0.5747], ["C", "4c", 0.23, 0.5719, 0.7851], ["C", "4c", 0.2394, 0.0252, 0.3296], ["C", "4c", 0.2454, 0.6745, 0.2566], ["H", "4c", 0.0271, 0.546, 0.6713], ["H", "4c", 0.0497, 0.1385, 0.2956], ["H", "4c", 0.0511, 0.8851, 0.2622], ["H", "4c", 0.0677, 0.3769, 0.7907], ["H", "4c", 0.0816, 0.932, 0.9308], ["H", "4c", 0.097, 0.9632, 0.4096], ["H", "4c", 0.101, 0.715, 0.5707], ["H", "4c", 0.1173, 0.6567, 0.0695], ["H", "4c", 0.1226, 0.2801, 0.5759], ["H", "4c", 0.178, 0.6065, 0.2938], ["H", "4c", 0.192, 0.6169, 0.489], ["H", "4c", 0.1986, 0.1234, 0.9717], ["H", "4c", 0.191, 0.0544, 0.75], ["H", "4c", 0.2271, 0.7269, 0.8093], ["H", "4c", 0.254, 0.8104, 0.5892], ["Se", "2a", 0, 0.2382, 0]], "relaxed_in": "r²SCAN+rVV10", "starting_structure": "a measured one from the Crystallography Open Database"}, "values": {"filled_shells": {"C 2p": {"electrons_per_atom": 3.2, "centre_eV": null, "lower_mark_eV": null, "upper_mark_eV": -1.6}, "H 1s": {"electrons_per_atom": 0.7, "centre_eV": -5.17, "lower_mark_eV": -9.4, "upper_mark_eV": -2.2}, "Se 4p": {"electrons_per_atom": 4.1, "centre_eV": -1.78, "lower_mark_eV": -6.4, "upper_mark_eV": 0.0}}, "shares_within_0.3_eV_of_the_valence_band_top_percent": {"Se 4p": 72, "C 2p": 22, "H 1s": 4, "the rest": 2}, "shares_within_0.3_eV_of_the_conduction_band_bottom_percent": {"C 2p": 54, "Se 4p": 23, "H 1s": 6, "the rest": 17}, "shares_of_the_highest_filled_state_percent": {"Se 4p": 84, "C 2p": 11, "H 1s": 3, "the rest": 2}, "shares_of_the_lowest_empty_state_percent": {"C 2p": 52, "Se 4p": 25, "H 1s": 5, "the rest": 18}}, "ground_state": {"method": "r²SCAN+rVV10", "program": "our DFT code", "energy_above_hull_meV_per_atom": 139, "magnetic_order": "none"}, "notes_on_the_results": {"notes": ["Part of C 2p lies far down, among the s bands, which pull its lower mark down to −10.5 eV, and can pull its centre too, which comes out at −4.96 eV, so neither is given as a value.", "The remaining notes are on the crystal's structure and ground state.", "Its volume ends 6% smaller than in the measured structure from which it began. The calculation leaves out thermal and zero-point expansion."]}, "run_times": {"this_property": ["Our DFT code, r²SCAN+rVV10 single point with density of states (51 atoms, 5×5×5 k-mesh, 10×10×10 k-mesh for the density of states): 3.8 min on 16 vCPUs (AMD EPYC)."]}}